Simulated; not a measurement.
{"formula": "CuScO2", "space_group": "P6_3/mmc", "property": "point defect", "of": {"defect": "Cu vacancy"}, "method": {"name": "HSE06 supercell at one k-point, with the atoms held where r²SCAN left them after a search in PBEsol, and corrected for its size", "program": "VASP 6.6.1, with our DFT code for the band gap and the permittivities, and pydefect 0.10.1 for the correction", "known_error": "This sort of defect wasn't checked systematically, but donors' levels deeper than 0.1 eV were 0.3 eV from measured ones on average, and anion vacancies' 0.5 eV."}, "notes": ["Charges from +1 to −1 were calculated, in a supercell of 72 atoms whose images lie 9.6 Å apart. There, at one mean-value k-point, away from Γ, VASP relaxed ten defect structures with PBEsol, and then, with r²SCAN, the best at each charge that the defect held. A relaxation stops, often at its first step in the second functional, once it is predicted to gain under 4 meV more in the first or 8 meV in the second, and that gain is counted. One that runs out of steps may have up to 50 meV left. The size correction (after Kumagai and Oba) uses a static permittivity of 8.0 to 14.7 by axis.", "The remaining notes are on the crystal's structure and ground state.", "r²SCAN binds monovalent Cu in oxides too weakly against divalent Cu and the metal, by about 0.1 eV for each Cu atom in our test against measurement. So it makes Cu₂O unstable against CuO and Cu, though the real one is stable.", "r²SCAN puts Cu's and Ag's filled d levels too high, so such a compound's gap is typically 0.8 to 1.5 eV too narrow, and can close."], "caution": "Some of these results are doubtful; see the notes after them.", "values": {"host_band_gap_eV": 3.67, "stable_charges": [0, -1], "transition_levels": [{"charges": "0/-1", "above_valence_band_eV": null, "below_conduction_band_eV": null}]}, "structure": {"cell": {"a": 3.216, "c": 11.351}, "sites": [["Cu", "2c", "1/3", "2/3", 0.25], ["Sc", "2a", 0, 0, 0], ["O", "4f", "1/3", "2/3", 0.0895]], "relaxed_in": "r²SCAN", "starting_structure": "a measured one from the Crystallography Open Database"}, "ground_state": {"method": "r²SCAN", "program": "our DFT code", "energy_above_hull_meV_per_atom": 12, "magnetic_order": "none"}, "notes_on_the_results": {"notes": ["VASP then ran HSE06 on two of the defect's structures and on the perfect cell, with the atoms held. Those are the states that were stable in r²SCAN or might become so, and the hybrid hasn't tested any other charge. The valence-band top is the perfect cell's highest level, moved by r²SCAN's step from its k-point to the true top, and the gap of 3.7 eV is HSE06's by our DFT code.", "A carrier that is widely spread in r²SCAN isn't shown to be localised in the hybrid. In so small a cell its exchange with itself and the size correction then make its level too deep, so that isn't settled. In our tests such acceptors came out 0.15 to 0.35 eV deeper than measured.", "As the Fermi level rises through the gap, the defect's charge goes from 0 to −1. (0/−1) isn't settled, and came out 0.27 eV above the valence-band top and 3.40 eV below the conduction-band bottom. No positive state was found to be stable in the gap.", "Counting from the valence-band top, the study from r²SCAN's energies, in the same gap, has (0/−1) not settled.", "At a charge of −1, its 2 nearest O (at first 1.82 Å away) move about 0.05 Å outwards. At a charge of 0, with one unpaired electron and 86% of the atoms' spin on six Cu, its 2 nearest O (at first 1.82 Å away) move about 0.1 Å outwards.", "HSE06 often makes so wide a gap too narrow, by a few tenths of an eV or, in the widest, by over 2 eV, so levels may lie further from one edge or both than is given, and one just inside the true gap may be missed."]}, "run_times": {"this_property": ["Our DFT code, r²SCAN single point (8 atoms, 98 k-points): 5 s on 4 vCPUs (AMD EPYC).", "Our DFT code, HSE06 single point with band energies (8 atoms, 98 k-points, bands at 4 k-points): 30 s on 16 vCPUs (AMD EPYC).", "Our DFT code, r²SCAN single point with band energies (8 atoms, 243 k-points, bands at 4 k-points): 5 s on 4 vCPUs (AMD EPYC).", "Our DFT code, r²SCAN DFPT Γ-point phonons, permittivity and Born charges with their ground state (8 atoms, 243 k-points, further k-points of its own for the field's response): 18 s on 16 vCPUs (AMD EPYC).", "pydefect, finite-size charge corrections, 11 runs: 2 to 3 s each on 4 vCPUs, summing to 30 s.", "Its runs, timed or not, include those on the perfect crystal, and the semilocal search for the defect's structures."]}}